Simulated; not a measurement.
{"title": "Si dissolved in ZrB₂", "series": ["Guests in ZrB₂, between the sites", "Guests in ZrB₂, on the B site", "Guests in ZrB₂, on the Zr site", "Si in conducting borides, oxides and phosphides, between the sites", "Si in conducting borides, oxides and phosphides, on a metal's site", "Si in conducting borides, oxides and phosphides, on a non-metal's site"], "method": "Plane-wave PAW DFT in our DFT code, in a neutral periodic cell of the ideal crystal, of fixed size, at 0 K, with no zero-point energy or spin–orbit coupling. The learned potentials PET-MAD-S 1.6 and PET-OMat-S 1.0 proposed starting structures, and give none of the values. r²SCAN relaxed them with quicker settings: a 2×2×2 k-mesh, a smearing of 0.2 eV, coarser grids, larger cores for a host's late metals, and plane waves that fade out around 390 eV. r²SCAN's energies are single points at those structures, on a 5×5×5 mesh (interpolated from a coarser one) with that cutoff at 390 eV and a search for lower electronic and magnetic states, and are extrapolated from a smearing of 0.1 eV to none. PBEsol, RPBE and optB86b-vdW gave single points on the coarse mesh, with spin only where r²SCAN has moments and with those structures stretched to each one's own lattice, and take r²SCAN's correction for the mesh.", "definitions": "A solution energy is that of putting one guest atom in the crystal, and is positive where that costs energy. The guest comes from diamond-cubic Si. A removed host atom goes to a reservoir at either of two limits. Each is where the host meets that pure element (hexagonal close-packed Zr; α-rhombohedral B) or, if that comes first, where the other element's vacancies cost nothing. Each method has its own limits, which are named as in r²SCAN. These are outer bounds, which ignore antisites, the host's other compounds and any that the guest would form. A relaxation volume is by how much the defect would swell the crystal at a fixed shape (which the bulk modulus also assumes), from the cell's pressure. The strain energy is roughly what that swelling would take off the solution energy, and hasn't been taken off. A route's highest saddle includes the making of any vacancy, and so is its activation energy in equilibrium, along its easiest direction. Routes and sites that aren't listed aren't compared, and may be lower.", "known_errors": "These solution energies haven't been checked against measurements. Interstitials' barriers in compounds haven't been checked against measurements. In compounds, activation energies were on average 51% off the measured ones, and 9 of 10 were too high. That misses our mark for the values. In tests, a final mesh 1.6 times as dense moved 9 solution energies by 0.03 eV on average (0.9% of their size, and 0.06 eV at most). Cells of twice the size moved 15 solution energies by 0.05 eV on average (1.4% of their size, and 0.19 eV at most). VASP in our DFT code's place moved 9 solution energies by 0.01 eV on average (0.3% of their size, and 0.03 eV at most).", "doubts": ["Some of these results are doubtful; see the notes after them."], "host": {"name": "ZrB₂", "structure": "AlB₂ type", "space_group": "P6/mmm (191)", "r²SCAN lattice constants, Å": [3.168, 3.168, 3.551], "r²SCAN bulk modulus, GPa": 243, "supercell": "192 sites, at least 12.67 Å from their images", "formation energy, eV per atom": {"r²SCAN": -1.07, "PBEsol": -1.08, "RPBE": -1.0, "optB86b-vdW": -1.05}, "r²SCAN mean Bader charges, e": {"Zr": 1.65, "B": -0.83}, "r²SCAN chemical potentials, in eV from the pure elements'": {"Zr-rich": {"Zr": 0.0, "B": -1.6}, "B-rich": {"Zr": -3.2, "B": 0.0}}}, "sites": {"on the Zr site": {"solution energy, eV": {"against pure Zr": {"r²SCAN": 6.35, "PBEsol": 5.94, "RPBE": 5.86, "optB86b-vdW": 6.03}, "Zr-rich": {"r²SCAN": 6.35, "PBEsol": 5.94, "RPBE": 5.86, "optB86b-vdW": 6.03}, "B-rich": {"r²SCAN": 3.15, "PBEsol": 2.7, "RPBE": 2.87, "optB86b-vdW": 2.87}}, "agreement": "r²SCAN, PBEsol, RPBE and optB86b-vdW put its value against pure Zr from 5.86 to 6.35 eV, a spread of 8% of r²SCAN's value.", "in r²SCAN": {"guest's nearest atoms' distances, Å": {"B": [2.29, 2.29, 2.29, 2.29, 2.3, 2.3, 2.86, 2.86, 2.87, 2.87, 2.87, 2.87]}, "guest's Bader charge, e": 0.91, "guest's Bader volume, Å³": 11.9, "guest's moment, μB": 0.0, "relaxation volume, Å³": -3.2, "those distances in the perfect crystal, Å": {"B": [2.55, 2.55, 2.55, 2.55, 2.55, 2.55, 2.55, 2.55, 2.55, 2.55, 2.55, 2.55], "Zr": [3.17, 3.17, 3.17, 3.17, 3.17, 3.17]}, "guest's distance from the site, Å": 0.42, "largest move of a host atom, Å": 0.05, "strain energy of the fixed cell, eV": 0.0, "atoms around the guest (x y z from it, Å)": "B 0.00 1.82 1.40; B 1.58 0.91 1.40; B -1.58 0.91 1.39; B 1.58 -0.91 1.39; B -1.58 -0.91 1.40; B 0.00 -1.82 1.40; B 0.00 1.81 -2.22; B 1.57 0.90 -2.22; B -1.57 0.90 -2.22; B 1.57 -0.91 -2.22; B -1.57 -0.91 -2.22; B 0.00 -1.81 -2.22; Zr 1.56 2.70 -0.43; Zr -1.56 2.70 -0.42; Zr 3.12 0.00 -0.42; Zr -3.12 0.00 -0.42; Zr 1.56 -2.70 -0.42; Zr -1.56 -2.71 -0.43; Zr 0.00 0.00 3.17"}}, "on the B site": {"solution energy, eV": {"against pure B": {"r²SCAN": 2.2, "PBEsol": 2.08, "RPBE": 2.14, "optB86b-vdW": 2.17}, "Zr-rich": {"r²SCAN": 0.6, "PBEsol": 0.46, "RPBE": 0.65, "optB86b-vdW": 0.6}, "B-rich": {"r²SCAN": 2.2, "PBEsol": 2.08, "RPBE": 2.14, "optB86b-vdW": 2.17}}, "agreement": "r²SCAN, PBEsol, RPBE and optB86b-vdW put its value against pure B from 2.08 to 2.20 eV, a spread of 5% of r²SCAN's value.", "in r²SCAN": {"guest's nearest atoms' distances, Å": {"B": [1.97, 1.97, 1.97]}, "guest's Bader charge, e": 0.71, "guest's Bader volume, Å³": 9.8, "guest's moment, μB": 0.0, "relaxation volume, Å³": 8.7, "those distances in the perfect crystal, Å": {"B": [1.83, 1.83, 1.83]}, "guest's distance from the site, Å": 0.0, "largest move of a host atom, Å": 0.14, "strain energy of the fixed cell, eV": 0.03, "atoms around the guest (x y z from it, Å)": "B -1.71 0.99 0.00; B 1.71 0.99 0.00; B 0.00 -1.97 0.00; Zr -1.62 -0.93 1.81; Zr 0.00 1.87 -1.81; Zr 1.62 -0.93 1.81; Zr 0.00 1.87 1.81; Zr -1.62 -0.94 -1.81; Zr 1.62 -0.94 -1.81; B 3.20 0.00 0.00; B -1.60 -2.77 0.00; B 1.60 2.77 0.00; B 1.60 -2.77 0.00; B -3.20 0.00 0.00; B -1.60 2.77 0.00"}}, "added, as an interstitial": {"solution energy, eV": {"r²SCAN": 7.37, "PBEsol": 7.29, "RPBE": 7.12, "optB86b-vdW": 7.23}, "agreement": "r²SCAN, PBEsol, RPBE and optB86b-vdW put it from 7.12 to 7.37 eV, a spread of 3% of r²SCAN's value.", "in r²SCAN": {"form": "The guest is on a site of B, 0.07 Å from its centre. Empty or shared site: B (1.8 Å from the guest). An atom of B (2.0 Å from the guest) lies off the sites, 1.45 Å from an atom of B. An atom of B (2.0 Å from the guest) lies off the sites, 1.45 Å from an atom of B.", "guest's nearest atoms' distances, Å": {"B": [2.02, 2.02, 2.03, 2.03], "Zr": [2.62, 2.62]}, "guest's moment, μB": 0.0, "relaxation volume, Å³": 21.4, "atoms around the guest (x y z from it, Å)": "B 1.78 0.95 0.00; B 0.06 -2.02 0.00; B -1.28 1.58 0.00; B -2.00 0.32 0.00; Zr 1.66 -0.96 1.80; Zr 1.66 -0.96 -1.80; Zr 0.12 1.88 -1.84; Zr -1.57 -1.05 1.84; Zr 0.12 1.89 1.84; Zr -1.57 -1.05 -1.84; B 1.68 2.76 0.00; B -1.55 -2.84 0.00; B 3.26 -0.02 0.00; B 1.65 -2.81 0.00; B -1.45 3.09 0.00; B -3.40 -0.29 0.00", "strain energy of the fixed cell, eV": 0.18}}}, "compared": {"Zr-rich": {"lowest of these sites": {"r²SCAN": "B site", "PBEsol": "B site", "RPBE": "B site", "optB86b-vdW": "B site"}, "each route's highest saddle over the guest on its lowest site, eV": {"as an interstitial": {"r²SCAN": 11.18, "PBEsol": 11.12, "RPBE": 10.67, "optB86b-vdW": 10.9}, "by Zr vacancies": {"r²SCAN": 14.3, "PBEsol": 14.82, "RPBE": 13.52, "optB86b-vdW": 14.25}}, "lowest of these routes": {"r²SCAN": "as an interstitial", "PBEsol": "as an interstitial", "RPBE": "as an interstitial", "optB86b-vdW": "as an interstitial"}}, "B-rich": {"lowest of these sites": {"r²SCAN": "B site", "PBEsol": "B site", "RPBE": "B site", "optB86b-vdW": "B site"}, "each route's highest saddle over the guest on its lowest site, eV": {"as an interstitial": {"r²SCAN": 9.58, "PBEsol": 9.5, "RPBE": 9.17, "optB86b-vdW": 9.32}, "by Zr vacancies": {"r²SCAN": 6.3, "PBEsol": 6.71, "RPBE": 6.05, "optB86b-vdW": 6.36}}, "lowest of these routes": {"r²SCAN": "by Zr vacancies", "PBEsol": "by Zr vacancies", "RPBE": "by Zr vacancies", "optB86b-vdW": "by Zr vacancies"}}}, "notes_on_the_results": {"doubts": ["The route as an interstitial has doubts, which its own record lists.", "The route by Zr vacancies has doubts, which its own record lists."]}, "run_times": ["r²SCAN relaxation of the perfect supercell, in our DFT code (192 atoms): 78 s on 16 vCPUs (AMD EPYC).", "r²SCAN single points at the full cutoff, on the fine mesh with a search for lower electronic states, and on the coarse mesh, in our DFT code, 3 runs (192 atoms): 574 to 707 s each on 16 vCPUs (AMD EPYC, Intel Xeon).", "single points in PBEsol, RPBE, optB86b-vdW, in our DFT code, 3 runs (192 atoms): 128 to 275 s each on 8 vCPUs (AMD EPYC).", "relaxations of a reference crystal or molecule in each functional, in our DFT code, 8 runs (2 to 36 atoms): 5 to 49 s each on 8 vCPUs (AMD EPYC).", "a search for single sites' forms with the learned potential PET-OMat-S 1.0, which only proposes structures, 2 runs (192 atoms): 105 to 142 s each on 4 vCPUs (AMD EPYC).", "r²SCAN relaxations of one site, in our DFT code, 2 runs (192 atoms): 79 to 137 s each on 8 vCPUs (AMD EPYC).", "a search for forms and paths with the learned potential PET-OMat-S 1.0, which only proposes structures, 2 runs (193 atoms): 8,966 to 9,606 s each on 8 vCPUs (AMD EPYC).", "a stretch of the search for the lowest path, which is many r²SCAN relaxations and elastic bands, in our DFT code, 12 runs (193 atoms): 6 to 12,076 s each on 16 vCPUs (AMD EPYC, Intel Xeon).", "a search for forms and paths with the learned potential PET-MAD-S 1.6, which only proposes structures (193 atoms): 18,763 s on 8 vCPUs (Intel Xeon).", "a stretch of the search for the lowest path, which is many r²SCAN relaxations and elastic bands, in our DFT code, 2 runs (193 atoms): 1,807 to 2,717 s each on one H100.", "r²SCAN single points at the full cutoff, on the fine mesh with a search for lower electronic states, and on the coarse mesh, in our DFT code, 3 runs (193 atoms): 32 to 37 s each on one H100.", "single points in PBEsol, RPBE, optB86b-vdW, in our DFT code (193 atoms): 22 s on one H100.", "single points in HSE06, in our DFT code (193 atoms): 50 s on one H100."]}